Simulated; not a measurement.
{"material": "amorphous Hf₅₄Nb₂₄Zr₂₂ oxide", "nominal_atomic_percent": {"Hf": 17.31, "Nb": 7.69, "O": 67.95, "Zr": 7.05}, "how_its_cells_were_made": "The learned potential PET-MAD-S 1.6 cooled 6 melts of about 102 atoms (starting temperature 3900 to 4400 K) at 85 to 270 K/ps, with its pressure corrected to DFT's, to 45% of their starting temperature, and then to 300 K in a few ps. VASP, in r²SCAN+rVV10 without spin, then relaxed each glass's atoms and volume at 0 K. Springs kept the hot anions from pairing. So fast a quench leaves more disorder than a real glass has, and the composition may really crystallise or unmix.", "cell": "Number 4 of 6. One cell's values scatter about the glass's.", "atoms_in_the_cell": {"Hf": 18, "Nb": 8, "O": 70, "Zr": 7}, "structure": {"method": "A learned potential's quench, last relaxed in r²SCAN+rVV10 by our DFT code.", "cubic_cell_side_angstrom": 11.179, "positions_angstrom": {"Hf": [[6.05, 7.75, 10.62], [9.86, 7.53, 5.07], [0.9, 9.33, 9.77], [3.34, 7.36, 7.58], [3.91, 10.14, 9.03], [6.38, 8.58, 7.13], [10.66, 6.75, 0.05], [1.81, 5.68, 4.49], [5.03, 4.17, 10.53], [8.8, 10.48, 6.16], [6.98, 4.52, 7.43], [3.03, 3.6, 1.85], [10.69, 0.26, 1.12], [6.17, 2.92, 2.24], [8.42, 10.31, 9.67], [10.84, 3.35, 0.19], [3.43, 8.52, 4.56], [8.18, 4.76, 10.65]], "Nb": [[0.53, 10.79, 4.98], [3.58, 9.97, 1.05], [7.91, 2.56, 4.95], [8.07, 8.0, 2.11], [1.73, 4.48, 8.91], [6.7, 10.89, 0.75], [10.34, 4.11, 6.35], [4.46, 3.18, 5.29]], "O": [[10.12, 9.54, 4.78], [4.9, 8.15, 8.8], [7.52, 8.61, 8.95], [8.6, 4.93, 8.56], [8.76, 6.72, 10.31], [4.6, 3.71, 3.24], [6.17, 3.32, 8.94], [5.13, 10.76, 1.95], [1.17, 1.3, 5.31], [0.06, 1.36, 10.65], [2.87, 4.09, 5.36], [10.36, 10.45, 9.2], [2.98, 5.88, 8.8], [6.73, 3.96, 0.63], [2.7, 0.39, 0.73], [9.77, 7.95, 1.43], [8.15, 0.61, 4.74], [9.18, 3.09, 10.38], [8.92, 8.52, 6.81], [0.28, 6.94, 4.19], [8.06, 0.08, 7.89], [4.71, 8.0, 6.16], [6.98, 9.69, 5.54], [10.84, 7.75, 9.37], [4.53, 2.64, 0.72], [1.77, 0.03, 9.06], [0.4, 9.88, 0.41], [5.53, 4.5, 5.96], [4.57, 1.94, 6.69], [7.04, 1.15, 1.95], [8.37, 7.26, 3.82], [7.38, 9.76, 2.6], [1.76, 3.15, 0.33], [5.92, 1.82, 4.28], [4.52, 7.89, 0.75], [6.98, 6.86, 1.21], [1.35, 7.22, 0.45], [1.34, 2.55, 8.78], [2.37, 7.04, 5.89], [1.9, 9.63, 5.19], [0.27, 4.24, 4.75], [5.47, 10.46, 7.74], [7.45, 9.14, 0.16], [1.86, 5.13, 2.49], [6.94, 0.52, 10.17], [10.6, 2.33, 1.9], [3.84, 5.23, 0.65], [3.42, 3.51, 9.49], [9.82, 2.48, 5.02], [4.61, 10.07, 4.41], [0.05, 0.22, 3.2], [6.16, 5.81, 9.99], [10.03, 6.15, 6.61], [2.36, 8.93, 8.13], [9.79, 5.04, 0.81], [2.2, 2.31, 3.07], [7.15, 2.41, 6.75], [5.14, 10.04, 10.78], [2.81, 9.28, 10.57], [4.28, 0.96, 9.32], [8.89, 11.04, 0.47], [10.72, 11.12, 6.7], [7.65, 3.58, 3.42], [0.87, 4.72, 7.3], [0.39, 5.01, 10.12], [10.27, 2.7, 7.55], [2.83, 8.99, 2.46], [8.42, 4.32, 5.93], [3.41, 6.76, 3.57], [7.05, 6.6, 7.28]], "Zr": [[2.59, 1.69, 10.26], [6.01, 1.28, 8.12], [2.95, 6.83, 1.54], [0.39, 2.37, 3.72], [8.97, 6.98, 8.29], [11.15, 1.08, 8.46], [6.27, 10.92, 3.94]]}}, "density": {"method": "The volume that VASP's r²SCAN+rVV10 gave after the learned potential's quench.", "known_error": "It was 4% from the measured density (root mean square) in 45 oxide glasses and dense films.", "g_per_cm3": 6.79}, "thermal_conductivity": {"method": "Calculated by the harmonic theory of Allen and Feldman, in r²SCAN+rVV10 without spin, by our plane-wave PAW DFT code. That relaxed the cell's atoms again at its volume, to 0.003 eV/Å, and found its force constants by perturbation theory, at 500 eV and Γ. They were interpolated to 4×4×4 wavevectors, with the long-ranged forces of the Born charges. A mode's diffusivity sums its couplings to the others by the heat flux, and we gave that sum's delta function a Gaussian's standard deviation of 1.1 meV, which is four spacings of the lower half of the modes. The modes have Bose–Einstein statistics, and the structure is frozen at every temperature. Anharmonicity, the long free paths of sound waves, any electrons' heat and a film's interfaces are left out.", "known_error": "It usually reads low, and it failed its check on films. For about 55 bulk oxide glasses at room temperature, it gave a median 0.8 of the measured value, and 0.65 to 1.1 for eight in ten. About a quarter of those were measured as diffusivities, which we multiplied by our own heat capacities. For 19 oxide and nitride films the median was 0.8 too, but that range was 0.5 to 1.6, and it predicted the changes between one laboratory's films no better than assuming none. In–Zn and In–Ga–Zn oxides read 0.45 to 0.75, and no oxide of Hf or Zr could be checked. Other temperatures are nearly unchecked, and the cold values can be much lower still, as Si₃N₄'s was at 100 K.", "cautions": ["Some of these results are doubtful; see the notes after them."], "at_300_k_w_per_m_k": 0.76, "along_x_y_and_z_at_300_k_w_per_m_k": [0.79, 0.764, 0.726], "by_temperature_w_per_m_k": {"100 K": 0.375, "150 K": 0.515, "200 K": 0.622, "250 K": 0.702, "300 K": 0.76, "400 K": 0.834, "500 K": 0.877, "600 K": 0.903}, "notes_on_the_results": {"cautions": ["In this cell, some interpolated modes away from Γ are imaginary, and are left out."]}}, "dielectric_response": {"method": "Perturbation theory in r²SCAN+rVV10 by our DFT code, on a shifted 2×2×2 mesh, with the ions' part from the harmonic modes at Γ. One soft mode can dominate that part in a cell.", "known_error": "These weren't themselves checked against measurements. In 356 oxide cells both constants were a median 2% above those of a method in VASP, whose static constant erred by about 25% against measured oxides. That one was 1.6 to 1.8 times too high for five of nine films with much La or Zr, and only 0.4 to 0.6 of the four highest measured constants, those of Nb₂O₅, SrTa₂O₆, LaLuO₃ and a bismuth borate.", "electronic_dielectric_constant": 4.26, "static_dielectric_constant": 17.6, "mean_born_charges_e": {"Hf": 5.05, "Nb": 5.49, "O": -2.45, "Zr": 5.26}}, "notes_on_the_results": {"remarks": ["1 of the 6 melts showed Bragg peaks at first, and ended amorphous only when cooled again, faster."]}, "run_times": ["r²SCAN+rVV10 relaxation, perturbation theory with a field and Allen–Feldman sums in our DFT code (103 atoms): 960 s on 16 vCPUs (AMD EPYC)."]}